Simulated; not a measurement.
{"formula": "Cu2SiSe3", "space_group": "Cc", "property": "point defect", "of": {"defect": "Se vacancy", "site": ["Se", "4a", 0.3828, 0.4152, 0.1217]}, "method": {"name": "HSE06 supercell at one k-point, with the atoms held where r²SCAN left them after a search in PBEsol, and corrected for its size", "program": "VASP 6.6.1, with our DFT code for the band gap and the permittivities, and pydefect 0.10.1 for the correction", "known_error": "Seven anion vacancies' levels were 0.5 eV from measured ones on average."}, "notes": ["Charges from +2 to 0 were calculated, in a supercell of 48 atoms whose images lie 10.2 Å apart. There, at one mean-value k-point, away from Γ, VASP relaxed nine defect structures with PBEsol, and then, with r²SCAN, the best at each charge that the defect held. A relaxation stops, often at its first step in the second functional, once it is predicted to gain under 4 meV more in the first or 8 meV in the second, and that gain is counted. One that runs out of steps may have up to 50 meV left. The size correction (after Kumagai and Oba) uses a static permittivity of 11.2 to 13.8 by axis. Of three sites it is on the one that is lowest at a charge of +2, by 0.12 and 0.30 eV in PBEsol. Its other charges were started only there, and on another site its levels may differ.", "VASP then ran HSE06 on one of the defect's structures and on the perfect cell, with the atoms held. Those are the states that were stable in r²SCAN or might become so, and the hybrid hasn't tested any other charge. The valence-band top is the perfect cell's highest level, moved by r²SCAN's step from its k-point to the true top, and the gap of 1.4 eV is HSE06's by our DFT code.", "Only the nearest neighbours are listed, so longer bonds may be left out.", "The remaining notes are on the crystal's structure and ground state.", "r²SCAN puts Cu's and Ag's filled d levels too high, so such a compound's gap is typically 0.6 to 1.1 eV too narrow, and can close."], "caution": "Some of these results are doubtful; see the notes after them.", "structure": {"cell": {"a": 6.676, "b": 11.727, "c": 6.681, "beta": 108.48}, "sites": [["Cu", "4a", 0, 0.0867, 0], ["Cu", "4a", 0.0088, 0.2548, 0.5013], ["Si", "4a", 0.0262, 0.4151, 0.0227], ["Se", "4a", 0.3828, 0.4152, 0.1217], ["Se", "4a", 0.3876, 0.0786, 0.143], ["Se", "4a", 0.3875, 0.2418, 0.6251]], "relaxed_in": "r²SCAN", "starting_structure": "a calculated one from the Materials Project"}, "values": {"host_band_gap_eV": 1.4, "stable_charges": [0], "further_charges_may_be_stable": true, "transition_levels": []}, "ground_state": {"method": "r²SCAN", "program": "our DFT code", "energy_above_hull_meV_per_atom": 19, "magnetic_order": "none"}, "notes_on_the_results": {"notes": ["The defect seems to be neutral at every Fermi level, with no level found in the gap. No positive state was found to be stable in the gap. No negative state was found to be stable in the gap.", "Counting from the valence-band top, the study from r²SCAN's energies, in the same gap, has no level in the gap.", "At a charge of 0, one Cu atom nearby moves 1.1 Å towards the site, and then has 1 Si at 2.37 Å, 2 Se at 2.52 Å and 1 Cu at 2.58 Å, while 2 other Cu atoms move 0.6 to 1.1 Å.", "No run was made at a negative charge, since the search stops where PBEsol shows no level of the defect's own for more electrons, so such a state isn't ruled out.", "The study in r²SCAN has these doubts, which the hybrid hasn't tested. With the Fermi level at the conduction-band bottom, Si on Se's site and a distant vacancy of Si together cost 1.0 eV less, so there this vacancy may turn into such a pair. A separate search, for the crystal's doping limits, found this defect lower, with a formation energy at the valence-band top of 2.71 eV at a charge of −1 and 4.03 eV at −2, though perhaps on another site. So a stable charge or a level may be missing or wrong here."]}, "run_times": {"this_property": ["Our DFT code, r²SCAN single point (12 atoms, 36 k-points): 16 s on 4 vCPUs (AMD EPYC).", "Our DFT code, HSE06 single point with band energies (12 atoms, 4×4×4 k-mesh, bands at 1 k-point): 2.0 min on 16 vCPUs (AMD EPYC).", "Our DFT code, r²SCAN single point with band energies (12 atoms, 80 k-points, bands at 4 k-points): 26 s on 4 vCPUs (AMD EPYC).", "Our DFT code, r²SCAN DFPT Γ-point phonons, permittivity and Born charges with their ground state (12 atoms, 180 k-points, 180-point k-mesh for the density and further k-points of its own for the field's response): 3.1 min on 16 vCPUs (AMD EPYC).", "pydefect, finite-size charge corrections, 6 runs: 2 to 3 s each on 4 vCPUs (AMD EPYC), summing to 13 s.", "Its runs, timed or not, include those on the perfect crystal, and the semilocal search for the defect's structures."]}}